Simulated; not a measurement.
{"formula": "Li2FeSiO4", "space_group": "P2_1/c", "property": "orbital make-up of the electronic states", "method": {"name": "r²SCAN+U (U = 2.5 eV on Fe), with Löwdin's projections of the states", "program": "our DFT code", "known_error": "In our tests on eleven compounds of Cr to Ni, VASP's U, which acts on other orbitals than our DFT code's, gave the d states 1 to 9 points more of the valence edge, in one made the lowest empty state another band's, and moved the d states' centre up by up to 0.4 eV and the anion's p down by up to 0.6 in the five where those were compared, while another choice of orbitals often changes a share by 10 to 60% of itself."}, "notes": ["Our DFT code projects the states on free atoms' orbitals, made orthogonal by Löwdin's method, and our own script averages over energy, so counts and shares are approximate.", "A shell's centre is the mean energy of the middle 80% of its filled states, over all its element's atoms, and its marks are the means around their 10% and 90% points. Its count includes its share of the bonds, so a formally empty shell has one too.", "What a shell has below the lowest energy that is counted, as in the 2s bands of N, O and F, is left out, so its count can be short.", "Energies are from the valence-band top, and states are counted down to −12 eV. A shell may have gaps between its marks, so its centre is a mean and needn't be a level. Weight in a distant band can pull a mark far out, and the centre too.", "The U lowers the filled states of the shell that it acts on and raises the empty ones, so these figures depend on its size.", "The shares of the highest filled and the lowest empty state are means over any states that are degenerate with them. Those within 0.3 eV can differ, since a flatter band nearby can outweigh that state.", "The remaining notes are on the crystal's structure and ground state.", "In our tests on oxides, the gap in r²SCAN with a U missed measured ones by 0.5 eV on average, and was about as often too wide as too narrow.", "r²SCAN+U can choose the wrong magnetic order, or give one to a crystal that really has none."], "caution": "Some of these results are doubtful; see the notes after them.", "values": {"filled_shells": {"Fe 3d": {"electrons_per_atom": 6.2, "centre_eV": -3.26, "lower_mark_eV": -5.9, "upper_mark_eV": -0.3}, "Si 3p": {"electrons_per_atom": 0.9, "centre_eV": -5.53, "lower_mark_eV": -6.3, "upper_mark_eV": -3.6}, "O 2p": {"electrons_per_atom": 5.3, "centre_eV": -3.97, "lower_mark_eV": -6.5, "upper_mark_eV": -2.0}}, "shares_within_0.3_eV_of_the_valence_band_top_percent": {"Fe 3d": 90, "O 2p": 8, "the rest": 2}, "shares_within_0.3_eV_of_the_conduction_band_bottom_percent": {"Fe 3d": 54, "O 2p": 6, "Si 3p": 1, "the rest": 40}, "shares_of_the_highest_filled_state_percent": {"Fe 3d": 91, "O 2p": 8, "the rest": 1}, "shares_of_the_lowest_empty_state_percent": {"Fe 3d": 25, "O 2p": 3, "the rest": 71}}, "structure": {"cell": {"a": 8.213, "b": 5.013, "c": 10.598, "beta": 130.09}, "sites": [["Li", "4e", 0.0016, 0.1921, 0.0863], ["Li", "4e", 0.4949, 0.2083, 0.3286], ["Fe", "4e", 0.2497, 0.2001, 0.4608], ["Si", "4e", 0.2493, 0.6914, 0.2913], ["O", "4e", 0.0333, 0.7016, 0.6132], ["O", "4e", 0.2481, 0.7154, 0.9388], ["O", "4e", 0.252, 0.1346, 0.7857], ["O", "4e", 0.4582, 0.6897, 0.8222]], "relaxed_in": "r²SCAN+U (U = 2.5 eV on Fe)", "starting_structure": "a calculated one from the Materials Project"}, "ground_state": {"method": "r²SCAN+U", "program": "our DFT code", "energy_above_hull_meV_per_atom": 0, "magnetic_order": "antiferromagnetic"}, "notes_on_the_results": {"notes": ["The rest of the states lies in shells that aren't named, such as most elements' outer s, or in no orbital, as between the atoms. At the conduction-band bottom it is so large that the named shells are a poor description. Most metals' empty p shells aren't projected on, so their neighbours' counts and shares take in part of that weight.", "The remaining notes are on the crystal's structure and ground state.", "The lowest calculated mixture of competing phases rests on the fitted energy of Fe, with which that metal's compounds are usually off by 0.1 eV for each of its atoms, and seldom by over 0.3. Alloys and other metal-rich compounds of Fe are left out in r²SCAN+U, and one of them might lower the mixture.", "The electrons with a U may settle in several states, and this is the lowest that a search found in this cell."]}, "run_times": {"this_property": ["Our DFT code, r²SCAN+U single point with density of states (64 atoms, 3×3×3 k-mesh, 7×7×7 k-mesh for the density of states, spin-polarised): 9.0 min on 16 vCPUs (AMD EPYC)."]}}